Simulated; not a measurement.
{"formula": "Pd13B2", "space_group": "P-1", "property": "Bader charges", "method": {"name": "r²SCAN, with Bader's analysis of the density", "program": "our DFT code", "known_error": "In our tests on over 100 crystals, our DFT code's and VASP's mean charges of an element differed by 0.01 e in the median, and by about 0.3 e at most, in perchlorates, where our DFT code's match a calculation with all the electrons."}, "notes": ["Sites are numbered by element in the order of the structure's list, and are given only where an element's atoms differ by 0.05 e or more.", "A Bader charge is not an oxidation state: in a salt it's usually smaller, and in an alloy it also counts how the atoms share the space.", "Our own script averages the atoms' charges, and gives any maximum of the density on a bond between two like atoms of a non-metal or metalloid to those atoms.", "Electrons between the atoms, as in an electride, count as an atom's unless the density has a maximum there."], "values": {"mean_charges_e": {"Pd": -0.07, "B": 0.46}, "charges_of_unlike_sites_e": {"Pd1": -0.02, "Pd2": -0.07, "Pd3": -0.07, "Pd4": -0.06, "Pd5": -0.08, "Pd6": -0.1, "Pd7": -0.07}, "mean_basin_volumes_Å3": {"Pd": 15.4, "B": 5.4}}, "structure": {"cell": {"a": 4.899, "b": 6.305, "c": 7.59, "alpha": 65.55, "beta": 88.75, "gamma": 82.6}, "sites": [["Pd", "1a", 0, 0, 0], ["Pd", "2i", 0.0696, 0.5317, 0.3069], ["Pd", "2i", 0.1643, 0.0718, 0.6142], ["Pd", "2i", 0.2317, 0.6108, 0.9256], ["Pd", "2i", 0.3087, 0.1641, 0.2257], ["Pd", "2i", 0.3927, 0.6852, 0.5504], ["Pd", "2i", 0.4582, 0.2343, 0.8492], ["B", "2i", 0.2005, 0.8368, 0.286]], "relaxed_in": "r²SCAN", "starting_structure": "a calculated one from the Alexandria database"}, "ground_state": {"method": "r²SCAN", "program": "our DFT code", "energy_above_hull_meV_per_atom": 18, "magnetic_order": "none"}, "run_times": {"this_property": ["Our DFT code, r²SCAN single point with Bader charges (15 atoms, 420 k-points): 50 s on 16 vCPUs (AMD EPYC)."]}}